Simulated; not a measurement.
{"formula": "Li2ZnSiSe4", "space_group": "I-4", "property": "refractive index and optical absorption", "method": {"name": "r²SCAN by independent particles, moved to HSE06's gap, without excitons, local fields, phonons or spin–orbit coupling", "program": "dft", "known_error": "In our tests on 54 crystals with direct gaps over 1.2 eV, it missed the refractive index measured below the gap by 3% on average, while Abbe numbers were about a quarter too high, and absorption near the edge was often only half the measured."}, "notes": ["The onsets share the error of HSE06's gap. In our tests on 150 semiconductors to which it gave 1 to 4 eV, HSE06 missed the measured gap by 0.3 eV on average, and was up to about 1 eV too narrow in ionic ones.", "The remaining notes are on the crystal's structure and ground state.", "The gap in r²SCAN is typically 20 to 30% too narrow, by our tests."], "caution": "Some of these results are doubtful; see the notes after them.", "structure": {"cell": {"a": 5.859, "c": 10.593}, "sites": [["Li", "2a", 0, 0, 0], ["Li", "2c", 0, 0.5, 0.25], ["Zn", "2b", 0, 0, 0.5], ["Si", "2d", 0, 0.5, 0.75], ["Se", "8g", 0.2227, 0.2679, 0.6285]], "relaxed_in": "r²SCAN", "starting_structure": "a calculated one, made by putting other elements into a structure from the Materials Project or the Crystallography Open Database and relaxing it with the learned potential PET-OMat"}, "values": {"refractive_index_at_long_wavelengths": 2.27, "electronic_permittivity": 5.14, "refractive_index_at_589_nm": 2.37, "refractive_index_at_589_nm_by_polarisation": {"across c": 2.36, "along c": 2.39}, "birefringence_at_long_wavelengths": 0.019, "birefringence_at_589_nm": 0.03, "abbe_number": 16, "onset_of_direct_absorption_at_1_per_μm_eV": 3.82, "onset_above_band_gap_eV": 0.07, "onset_of_direct_absorption_at_10_per_μm_eV": 4.17, "direct_absorption_at_589_nm_per_μm": 0, "efficiency_of_an_ideal_solar_cell_0.5_μm_thick_by_direct_absorption_percent": 0.3}, "ground_state": {"method": "r²SCAN", "program": "dft", "energy_above_hull_meV_per_atom": 0, "magnetic_order": "none"}, "notes_on_the_results": {"notes": ["Every transition is moved up by 0.48 eV, which makes the least direct gap 3.75 eV, as in HSE06. That is also its band gap.", "The transition across r²SCAN's least direct gap, at Γ, is allowed: its Kane energy 2|p|²/m is 3.69 eV, as a mean over polarisations (0.00 across c and 11 along c).", "Some polarisation reaches 1 per μm at 3.77 eV, and at 3.91 eV all of them do, a spread of 0.14 eV. By axis, it is first reached at 3.91 eV across c and 3.77 eV along c.", "Up to 11 eV, the mean ε₂, smoothed by 0.1 eV, has peaks of 9.7 at 5.9 eV and 8.5 at 7.4 eV.", "Spin–orbit coupling, which is left out, narrows the band gap by 0.08 eV, and may move the onsets by as much."]}, "run_times": {"this_property": ["HSE06 single point with band energies (8 atoms, 32 k-points, bands at 5 k-points): 9 s on 16 vCPUs (AMD EPYC).", "r²SCAN single point with independent-particle optics (8 atoms, 5×5×5 k-mesh, 78 bands, k·p interpolation between the k-points): 36 s on 4 vCPUs (Intel Xeon).", "r²SCAN single point with independent-particle optics (8 atoms, 5×5×5 k-mesh, 1 k-point for the optics, 16 empty bands): 16 s on 4 vCPUs (Intel Xeon).", "Together these used 5.9 vCPU-minutes."]}}